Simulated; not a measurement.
{"formula": "CsLiPuBr6", "space_group": "P-31c", "property": "electric field gradients and quadrupole couplings", "method": {"name": "r²SCAN+U (U = 1 eV on Pu)", "program": "dft", "known_error": "In our tests on 74 crystals, none a known magnet or with a U, 83 quadrupole couplings lay typically 10% from the measured ones, but small ones can be far off, and in four salts with nearly degenerate d orbitals Fe's Mössbauer splittings were mostly 1.6 to 3 times too large."}, "notes": ["The gradients are for atoms at rest. Vzz is the tensor's principal value of largest size. A coupling is the size of eQVzz/h, for the isotope's tabulated quadrupole moment Q (Stone, IAEA, INDC(NDS)-0833, 2021).", "Spin–orbit coupling is left out, which can move the gradients at and beside Pu. In our tests it moved some heavy elements' by next to nothing, and Bi's in Bi₂Se₃ by over half.", "The gradients are those of the magnetic state, whose order, uneven filling of the orbitals or slight distortion can give a site a gradient or an asymmetry that the structure's symmetry forbids. Where it makes a site's atoms differ, the largest is given. An NQR line leaves out the hyperfine field of that order, which would split it.", "The remaining notes are on the crystal's structure and ground state.", "r²SCAN+U can choose the wrong magnetic order, or give one to a crystal that really has none."], "caution": "The crystal's structure or ground state is in some doubt; see the notes after the results.", "values": {"sites": {"Cs": {"Vzz_1e21_V_per_m2": -5.24, "asymmetry": 0.0, "isotope": "133Cs", "quadrupole_coupling_size_MHz": 0.435, "highest_NQR_line_MHz": 0.093}, "Li": {"Vzz_1e21_V_per_m2": -0.009, "asymmetry": 0.0, "isotope": "7Li", "quadrupole_coupling_size_MHz": 0.0092, "highest_NQR_line_MHz": 0.0046}, "Pu": {"Vzz_1e21_V_per_m2": null}, "Br": {"Vzz_1e21_V_per_m2": 11.6, "asymmetry": 0.6, "Vzz_axis": "towards a neighbouring Pu", "isotope": "79Br", "quadrupole_coupling_size_MHz": 86.5, "highest_NQR_line_MHz": 45.7}}}, "structure": {"cell": {"a": 7.049, "c": 16.799}, "sites": [["Cs", "2b", 0, 0, 0], ["Li", "2c", "1/3", "2/3", 0.25], ["Pu", "2d", "2/3", "1/3", 0.25], ["Br", "12i", 0.0012, 0.3655, 0.6531]], "relaxed_in": "r²SCAN+U (U = 1 eV on Pu)", "starting_structure": "a calculated one from the Alexandria database"}, "ground_state": {"method": "r²SCAN+U", "program": "dft", "energy_above_hull_meV_per_atom": 33, "magnetic_order": "ferromagnetic", "kind_of_order_is_decided_in_this_method": false}, "notes_on_the_results": {"notes": ["In 10²¹ V/m², Vzz comes out as −20.1 (asymmetry 0.00) at Pu. That isn't given as a value, since the f shell may be partly filled, and this calculation can't be relied on for which of its orbitals are filled.", "By Löwdin's projections, Br's p orbital along the axis of Vzz holds 1.70 electrons, and the two across it 1.83 each on average. These counts move charge from anions to cations, so they compare only between sites with like neighbours, and to about 0.03 electron. In our tests an imbalance of under 0.2 electron followed the gradient poorly.", "The remaining notes are on the crystal's structure and ground state.", "The ground state's moments on plutonium are the spins alone, without the orbital moments that spin–orbit coupling brings. The real moments on plutonium, and their order, may be quite different, or they may vanish.", "The magnetic order is undecided, since the lowest states are too close to rank with confidence. The spins lie 7.0 Å or more apart and hardly couple, so they would be paramagnetic at all but the lowest temperatures.", "The electrons with a U may settle in several states, and this is the lowest that a search found in this cell."]}, "run_times": {"this_property": ["r²SCAN+U single point with electric field gradients (18 atoms, 75 k-points, spin-polarised): 60 s on 16 vCPUs (Intel Xeon).", "r²SCAN+U single point (18 atoms, 75 k-points, spin-polarised): 52 s on 16 vCPUs (Intel Xeon).", "Together these used 30 vCPU-minutes."]}}